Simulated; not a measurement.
{"formula": "KAl3(SO4)2(OH)6", "space_group": "R-3m", "property": "electric field gradients and quadrupole couplings", "method": {"name": "r²SCAN", "program": "dft", "known_error": "In our tests on 74 crystals, 83 quadrupole couplings of various elements lay typically 10% from the measured ones, and within 25% four times in five, though small ones can be far off."}, "notes": ["The gradients are for atoms at rest. Vzz is the tensor's principal value of largest size. A coupling is the size of eQVzz/h, for the isotope's tabulated quadrupole moment Q (Stone, IAEA, INDC(NDS)-0833, 2021). A site's number counts its element's sites in the structure's order.", "Our tests had no ²H. Where water or a CH₃, NH₃ or NH₄ group turns, a measured coupling is an average, and can be far smaller.", "The remaining notes are on the crystal's structure and ground state.", "The gap in r²SCAN is typically 20 to 30% too narrow, by our tests."], "caution": "Some of these results are doubtful; see the notes after them.", "structure": {"cell": {"a": 6.993, "c": 17.244}, "sites": [["K", "3a", 0, 0, 0], ["Al", "9d", 0.5, 0, 0.5], ["H", "18h", 0.1372, 0.8628, 0.5537], ["S", "6c", 0, 0, 0.3035], ["O", "6c", 0, 0, 0.388], ["O", "18h", 0.1153, 0.8847, 0.726], ["O", "18h", 0.1261, 0.8739, 0.1403]], "relaxed_in": "r²SCAN", "starting_structure": "a measured one from the Crystallography Open Database"}, "values": {"sites": {"K": {"Vzz_1e21_V_per_m2": -1.18, "asymmetry": 0.0, "isotope": "39K", "quadrupole_coupling_size_MHz": 1.72, "highest_NQR_line_MHz": 0.861}, "Al": {"Vzz_1e21_V_per_m2": 2.66, "asymmetry": 0.11, "Vzz_axis": "towards a neighbouring O", "isotope": "27Al", "quadrupole_coupling_size_MHz": 9.42, "highest_NQR_line_MHz": 2.82}, "H": {"Vzz_1e21_V_per_m2": 3.9, "asymmetry": 0.08, "isotope": "2H", "quadrupole_coupling_size_MHz": 0.27, "highest_NQR_line_MHz": 0.208}, "S": {"Vzz_1e21_V_per_m2": -2.23, "asymmetry": 0.0, "isotope": "33S", "quadrupole_coupling_size_MHz": 3.75, "highest_NQR_line_MHz": 1.87}, "O1": {"Vzz_1e21_V_per_m2": 13.5, "asymmetry": 0.0, "isotope": "17O", "quadrupole_coupling_size_MHz": 8.35, "highest_NQR_line_MHz": 2.51}, "O2": {"Vzz_1e21_V_per_m2": 14.2, "asymmetry": 0.25, "isotope": "17O", "quadrupole_coupling_size_MHz": 8.77, "highest_NQR_line_MHz": 2.6}, "O3": {"Vzz_1e21_V_per_m2": 11.7, "asymmetry": 0.86, "isotope": "17O", "quadrupole_coupling_size_MHz": 7.22, "highest_NQR_line_MHz": 1.95}}}, "ground_state": {"method": "r²SCAN", "program": "dft", "energy_above_hull_meV_per_atom": 0, "magnetic_order": "none"}, "notes_on_the_results": {"notes": ["Among the atoms of Al, Vzz lies along 3 different directions.", "By Löwdin's projections, Al's p orbital along the axis of Vzz holds 0.41 electrons, and the two across it 0.41 each on average. These counts move charge from anions to cations, so they compare only between sites with like neighbours, and to about 0.03 electron. In our tests an imbalance of under 0.2 electron followed the gradient poorly.", "Where the asymmetry is near 1, Vzz's sign and axis say little."]}, "run_times": {"this_property": ["r²SCAN single point with electric field gradients (26 atoms, 196 k-points): 11 s on 4 vCPUs (AMD EPYC).", "r²SCAN single point (26 atoms, 196 k-points): 19 s on 4 vCPUs (AMD EPYC).", "Together these used 2.0 vCPU-minutes."]}}